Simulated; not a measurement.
{"formula": "LiCdBO3", "space_group": "P-1", "property": "Seebeck coefficient against doping and temperature", "of": {"carriers": "holes"}, "method": {"name": "Boltzmann equation at a constant relaxation time, on HSE06's bands with spin–orbit coupling, as our own script fitted them to its levels and r²SCAN's", "program": "The DFT code and BoltzTraP2 26.3.1", "known_error": "In our only tests with gaps over 1 eV in r²SCAN, on three oxides and TiCoSb, whose gaps reach 2.2 eV, it fell short of all 14 measured coefficients, typically by a third."}, "notes": ["BoltzTraP2 interpolated the bands from 457 k-points that symmetry leaves distinct, and misses further points near the edges by about 1 meV.", "Each mass is that of one parabolic band with as many holes and the same conductivity or Seebeck coefficient.", "The values without an axis are for grains of all orientations side by side. In so low a symmetry the axes are the conductivity's principal ones, which are found anew at each doping and temperature.", "While one sign of carrier conducts, the coefficient depends on how the relaxation time changes with energy, and not on its length. The second set of values has scattering in proportion to the density of states, which in doped crystals missed measurements by more, nearly always falling short, and sometimes had the wrong sign.", "Doping only moves the Fermi level in the static crystal's bands, which is crude at 10²¹ per cm³. Phonon drag and polarons are left out, and whether the crystal can be so doped or so heated isn't calculated.", "The remaining notes are on the crystal's structure and ground state.", "The gap in r²SCAN is typically 20 to 30% too narrow, by our tests."], "caution": "Some of these results are doubtful; see the notes after them.", "structure": {"cell": {"a": 5.2, "b": 5.248, "c": 6.106, "alpha": 89.5, "beta": 67.56, "gamma": 60.96}, "sites": [["Li", "2i", 0.0657, 0.3651, 0.1654], ["Cd", "2i", 0.3437, 0.7411, 0.2656], ["B", "2i", 0.3016, 0.933, 0.7675], ["O", "2i", 0.1303, 0.8558, 0.6821], ["O", "2i", 0.2234, 0.224, 0.8038], ["O", "2i", 0.4589, 0.2839, 0.1762]], "relaxed_in": "r²SCAN", "starting_structure": "a measured one from the Crystallography Open Database"}, "values": {"net_doping_per_cm3": [1e+18, 1e+19, 1e+20, 1e+21], "seebeck_coefficient_microvolt_per_K": {"300 K": [770, 572, 374, 182], "600 K": [822, 623, 425, 225], "900 K": [843, 644, 446, 246]}, "seebeck_coefficient_with_scattering_by_density_of_states_microvolt_per_K": {"300 K": [716, 518, 322, 150], "600 K": [815, 616, 419, 227], "900 K": [849, 650, 452, 254]}, "seebeck_coefficient_by_axis_microvolt_per_K": {"best conducting": {"300 K": [773, 574, 377, 187], "600 K": [827, 629, 430, 231], "900 K": [846, 648, 449, 249]}, "second": {"300 K": [770, 572, 374, 179], "600 K": [817, 618, 420, 220], "900 K": [839, 640, 442, 242]}, "third": {"300 K": [756, 558, 360, 166], "600 K": [805, 606, 408, 208], "900 K": [832, 633, 435, 235]}}, "conductivity_over_relaxation_time_1e18_per_ohm_m_s": {"300 K": [0.0075, 0.075, 0.74, 6.9], "600 K": [0.0056, 0.056, 0.56, 5.3], "900 K": [0.0045, 0.045, 0.45, 4.3]}, "conductivity_over_relaxation_time_by_axis_1e18_per_ohm_m_s": {"best conducting": {"300 K": [0.013, 0.13, 1.3, 12], "600 K": [0.01, 0.1, 1.0, 9.7], "900 K": [0.0083, 0.083, 0.83, 8.0]}, "second": {"300 K": [0.0066, 0.066, 0.66, 6.1], "600 K": [0.0048, 0.048, 0.48, 4.5], "900 K": [0.0038, 0.038, 0.38, 3.6]}, "third": {"300 K": [0.0029, 0.029, 0.28, 2.5], "600 K": [0.0019, 0.019, 0.19, 1.7], "900 K": [0.0014, 0.014, 0.14, 1.3]}}, "fermi_level_below_the_valence_band_top_eV": {"300 K": [-0.17, -0.11, -0.05, 0.02], "600 K": [-0.4, -0.28, -0.16, -0.03], "900 K": [-0.63, -0.45, -0.28, -0.09]}, "conductivity_mass_in_electron_masses": {"300 K": [3.8, 3.8, 3.8, 4.1], "600 K": [5.0, 5.0, 5.1, 5.3], "900 K": [6.2, 6.2, 6.3, 6.5]}, "seebeck_mass_in_electron_masses": {"300 K": [8.5, 8.5, 8.5, 8.2], "600 K": [6.3, 6.3, 6.3, 6.0], "900 K": [5.0, 5.0, 5.0, 4.7]}, "highest_power_factor_over_relaxation_time_1e10_W_per_m_K2_s": {"300 K": 23, "600 K": 27, "900 K": 26}, "doping_at_that_power_factor_per_cm3": {"300 K": 1e+21, "600 K": 1e+21, "900 K": 1e+21}, "seebeck_coefficient_at_that_power_factor_microvolt_per_K": {"300 K": 182, "600 K": 225, "900 K": 246}, "gap_of_these_bands_eV": 4.26}, "ground_state": {"method": "r²SCAN", "program": "dft", "energy_above_hull_meV_per_atom": 0, "magnetic_order": "none"}, "notes_on_the_results": {"notes": ["The bands are r²SCAN's, corrected by a fit to HSE06's own levels at 62 k-points. Near the edges the fit misses a point that is left out of it by about 2 meV, on average.", "The bands have a gap of 4.26 eV, against a gap of 3.10 eV in r²SCAN with spin–orbit coupling.", "Within 0.3 eV of their top, the valence bands have maxima at Γ (one valley), at the zone-boundary point k = (0, 0.5, −0.5) (one valley), at the zone-boundary point k = (0.5, 0.5, 0.5) (one valley, 0.02 eV lower), at the zone-boundary point k = (0.5, 0.5, 0) (one valley, 0.28 eV lower) and further off at other points. Here k is in the reciprocal axes of the conventional cell. Valleys with a barrier of under 15 meV between them count as one.", "The highest power factor is sought among the dopings of 10¹⁷ to 10²¹ per cm³ that give the coefficient the carriers' own sign, and leave the Fermi level within 0.5 eV of the gap. At 300, 600 and 900 K it is still rising at one of those limits."]}, "run_times": {"this_property": ["r²SCAN+SOC single point with band energies, 6 runs (12 atoms, 80 k-points): from 13 s (bands at 20 k-points) to 32 s (bands at 122 k-points) on 16 vCPUs, summing to 2.2 min.", "Gaussian-process model of a hybrid's correction to the bands, 3 runs: 2 s each on 4 vCPUs (AMD EPYC), summing to 6 s.", "HSE06+SOC single point with band energies, 2 runs (12 atoms, 32 k-points, light settings): 89 s (bands at 19 k-points) and 92 s (bands at 23 k-points) on 16 vCPUs (Intel Xeon).", "BoltzTraP2, band interpolation and Boltzmann transport (12 atoms, 7 bands, 457 irreducible k-points): 14 s on 4 vCPUs (AMD EPYC).", "BoltzTraP2, band interpolation and search for valleys (12 atoms, 7 bands, 457 irreducible k-points): 7 s on 4 vCPUs (AMD EPYC).", "Together these used 85 vCPU-minutes."]}}